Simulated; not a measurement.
{"formula": "Ba0.214Sr1.786In2O5", "space_group": "Ima2", "property": "random alloy", "of": {"alloy": "(Ba1-xSrx)2In2O5", "x": 0.893}, "method": {"name": "r²SCAN on a special quasirandom cell of 126 atoms, at 0 K and without the entropy of mixing; the gap is HSE06's without spin–orbit coupling, self-consistent on one k-point, plus what a dense mesh adds in the end members, and with degenerate band edges averaged", "program": "The DFT code, and icet 4.0 for the arrangement", "known_error": "In our tests on 31 oxides and halides of Zn, Cd, Ga, In, Ge, Sn or Sb, HSE06's gap was nearly always narrower than the measured one, by 0.55 eV on average."}, "notes": ["In our tests two codes' mixing energies differed by up to 1.3 meV per atom, which here would be 0.06 eV in the interaction parameter.", "The cell holds only 3 Ba atoms, so it is a rough stand-in for a random alloy, above all for the bowing.", "The distances are means over each shared site's 7 nearest atoms.", "Coordinates of k are in the reciprocal axes of the conventional cell."], "caution": "Some of these results are doubtful; see the notes after them.", "structure": {"cell": {"a": 15.962, "b": 6.073, "c": 5.851}, "sites": [[{"Ba": 0.107, "Sr": 0.893}, "8c", 0.1072, 0.0241, 0], ["In", "4a", 0, 0, 0.4877], ["In", "4b", 0.25, 0.5635, 0.0283], ["O", "4b", 0.25, 0.6193, 0.3845], ["O", "8c", 0.015, 0.7445, 0.2413], ["O", "8c", 0.1383, 0.0752, 0.4479]], "relaxed_in": "r²SCAN", "starting_structure": "one between the relaxed Ba2In2O5 and Sr2In2O5, both begun in the structure of Ba2In2O5, which is a calculated one from the Materials Project"}, "values": {"band_gap_eV": 2.3, "band_gap_with_spin_orbit_eV": 2.3, "gap_type": null, "valence_top_at": "zone-boundary point k = (1, 0, 0)", "conduction_bottom_at": "Γ", "least_direct_gap_eV": 2.3, "bowing_at_this_x_eV": -0.12, "end_members_gaps_in_this_structure_eV": {"Ba2In2O5": 2.19, "Sr2In2O5": 2.3}, "mixing_energy_meV_per_atom": 1.1, "interaction_parameter_eV_per_shared_site": 0.052, "formation_energy_eV_per_atom": -2.353, "density_g_per_cm3": 5.8, "volume_Å3_per_atom": 15.75, "volume_above_vegards_law_percent": 0.0, "mean_nearest_neighbour_distances_Å": {"Ba–O": 2.77, "Sr–O": 2.65}}, "ground_state": {"method": "r²SCAN", "program": "dft", "energy_above_hull_meV_per_atom": 44}, "notes_on_the_results": {"notes": ["The direct and indirect gaps are too close to tell which is the smaller.", "Among measured and predicted phases the hull is of SrIn2O4 (Pnma), SrO (Fm-3m) and Ba2SrIn2O6 (I4/mmm), and lies 43 meV per atom below the end members in this structure, from which the mixing energy is taken.", "The structure is the supercell's average, in Ba2In2O5's symmetry, and the atoms lie up to 0.20 Å from its sites. A learned potential took the relaxation's first steps, and DFT finished it.", "The formation energy is relative to fcc Sr (ferromagnetic in r²SCAN, unlike the real metal; the moments lower that metal by about 8 meV per Sr atom), bcc Ba, tetragonal In and O₂ molecules."]}, "run_times": {"this_property": ["r²SCAN single point, 2 runs (18 atoms): 19 s (144 k-points) and 25 s (32 k-points, spin-polarised) on 4 vCPUs.", "r²SCAN relaxation (18 atoms, 32 k-points, 5 steps): 19 s on 4 vCPUs (AMD EPYC 9R45).", "r²SCAN single point with band energies, 2 runs (18 atoms, 32 k-points): 21 s (bands at 60 k-points) and 24 s (bands at 8 k-points) on 4 vCPUs.", "The learned potential PET-MAD, first guess at the structure, which DFT may not use (18 atoms): 13 s on 4 vCPUs (Intel Xeon).", "r²SCAN single point, 5 runs (18 atoms): from 14 s to 35 s (both of those: 32 k-points, spin-polarised) on 4 vCPUs, summing to 2.1 min.", "r²SCAN relaxation, 2 runs (18 atoms, 5 steps): 19 s (24 k-points) and 21 s (32 k-points) on 4 vCPUs (AMD EPYC).", "r²SCAN relaxation (126 atoms, 2×2×2 k-mesh, 4 steps): 82 s on 16 vCPUs (AMD EPYC).", "r²SCAN single point with band energies, 2 runs: 14 s (18 atoms, 32 k-points, bands at 60 k-points) and 31 s (126 atoms, 1 k-point, bands at 2 k-points) on 16 vCPUs (AMD EPYC).", "r²SCAN single point with band energies, 3 runs (18 atoms): from 10 s (7 k-points, bands at 2 k-points) to 13 s (32 k-points, bands at 8 k-points) on 4 vCPUs (AMD EPYC), summing to 33 s.", "The learned potential PET-MAD, relaxations of the shaken end members, with the choice of their supercell (126 atoms): 49 s on 4 vCPUs (Intel Xeon).", "HSE06 single point with band energies, 4 runs (18 atoms, bands at 2 k-points): from 16 s (7 k-points) to 44 s (64 k-points) on 16 vCPUs (AMD EPYC), summing to 1.9 min.", "icet and the learned potential PET-MAD, search for a special quasirandom structure, and its relaxation to start DFT from (126 atoms): 53 s on 4 vCPUs (Intel Xeon).", "r²SCAN+SOC single point with band energies, 2 runs (18 atoms, 7 k-points, bands at 2 k-points): 28 to 33 s each on 4 vCPUs (AMD EPYC).", "HSE06 single point with unfolded bands (126 atoms, 1 k-point, bands at 2 k-points): 19 min on 32 vCPUs (AMD EPYC).", "Together these used 12 vCPU-hours.", "Its runs, timed or not, include those on its pure end members."]}}